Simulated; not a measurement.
{"property": "migration barrier of a dopant or an impurity", "host": "HfO2", "host_structure": "monoclinic", "guest": "Fe", "defect": "interstitial Fe", "charge": 0, "unpaired_electrons": 2, "choice_of_charge": "A rough first look in r²SCAN tried the charges +3, +2, +1 and 0. This one was taken as the lowest of those over part of the gap. It needn't be the stable one at a given Fermi level.", "definition": "The highest point of the lowest path that was found on which the guest can travel without end in at least one direction, counted from the defect's lowest form (a form is a relaxed local minimum), at a fixed charge and spin. As for diffusion in equilibrium, the path needn't pass through that form, though a guest that starts there has to get out of it first. The guest may take a host atom's site while that atom stays beside it (within 3.3 Å for the lowest form, unless the path has a lower one, and about 4.7 Å on the way, or 0.3 Å more in the larger cell). It leaves out the energy to form the defect, and any trapping at others.", "method": "Plane-wave PAW DFT in our DFT code, on the host's r²SCAN lattice, with the supercell fixed and all atoms free. Forms were relaxed from many starts and joined by climbing-image elastic bands, in r²SCAN at 420 eV, in 96 sites with one mean-value k-point. The search then went on from its low forms and hops in 240 sites with the Γ point. In all it took 117 relaxations and 69 bands in r²SCAN. r²SCAN's barrier is from single points on the deciding structures, at 520 eV with one mean-value k-point. HSE06's adds to each of those the change from r²SCAN to HSE06 in the 96-site cell, where both relaxed the forms and the bands. HSE06 had no search of its own. The number of unpaired electrons was held, and a path on which it changes could be lower. There is no zero-point, thermal, spin–orbit or added dispersion term.", "known_errors": "Against measured barriers of interstitials, r²SCAN missed 13 in covalent semiconductors, mostly silicon, by 0.11 eV on average (at worst 0.75 too low); 5 of H, Li and He in TiO₂, SnO₂ and In₂O₃ by 0.42 eV on average (at worst 1.15 too low); and 10 loosely measured ones, most in nitrides, by 0.43 eV on average (at worst 1.15 too low). HSE06 did about as well. None was of a halogen or in HfO₂, ZrO₂ or Al₂O₃, and a measured barrier can include trapping or be along a harder direction. The search can miss a lower form or path. A second one, with other random starts and twice the effort, moved 3 of 97 barriers by over 0.1 eV. VASP, on the same structures, came within 0.02 eV of 18 r²SCAN barriers of closed-shell defects in hosts with a gap, on average, and 0.11 at worst.", "migration_barrier_eV": {"r2SCAN": 2.36, "HSE06": 2.46}, "r2SCAN_barrier_is_for_travel": "within the (1 0 0) plane", "directions": {"about": "These are r²SCAN's as relaxed, and those by extent count from form A. Directions and planes are in the conventional cell, and stand for their equivalents, which together may span more dimensions than one path does. All but the lowest had a lighter search, and so are upper bounds.", "r2SCAN_barriers_by_extent_of_travel_eV": {"within the (1 0 0) plane": 2.36, "in all three dimensions": 2.82}}, "path": {"about": "Structures and energies here are r²SCAN's as relaxed, before the final single points, and energies count from form A. A letter stands for all of a form's copies by symmetry, and a hop may be taken either way. Up to five of the lowest forms are listed, with those on the path. Other atoms than those named may lie well off their sites.", "forms": {"A": {"r2SCAN_energy_eV": 0.0, "is": "Fe between the sites. Nearest to the guest are 3 O at 1.98 to 2.07 Å and 2 O at 2.28 to 2.44 Å."}, "B": {"r2SCAN_energy_eV": 2.01, "is": "Fe between the sites. Nearest to the guest are 2 O at 1.85 to 1.87 Å and 1 O at 2.16 Å."}, "C": {"r2SCAN_energy_eV": 2.31, "is": "Fe between the sites. Nearest to the guest are 5 O at 1.98 to 2.19 Å."}, "D": {"r2SCAN_energy_eV": 2.5, "is": "Fe between the sites, with a displaced Hf atom 2.4 Å from it. Nearest to the guest are 3 O at 1.89 to 1.98 Å."}}, "hops": [{"hop": 1, "between": ["A", "A"], "largest_moves": "Fe by 3.4 Å", "r2SCAN_energies_along_it_eV": [0.0, 0.24, 1.4, 2.36, 1.25, 0.23, 0.0], "is_the_highest": true, "its_moments_or_occupations_change_on_the_way": true}], "a_sequence_of_hops_that_repeats": [1], "at_the_highest_saddle": "Nearest to the guest are 4 O at 1.82 to 2.20 Å."}, "r2SCAN_as_relaxed_by_sites_in_the_supercell_eV": {"96": 2.4, "240": 2.36, "96, for the larger cell's form and saddle": 2.4}, "structures": {"about": "The cells are the host's r²SCAN ones. The atoms are those within 4.5 Å of the guest, in Å from it, as r²SCAN relaxed them. The saddle needn't lie beside the lowest form.", "space_group": "P2_1/c (14)", "conventional_cell_ang": [[5.114, 0.0, 0.0], [0.0, 5.182, 0.0], [-0.871, 0.0, 5.223]], "supercell_ang": [[-3.373, 10.363, -10.446], [3.373, 10.363, 10.446], [14.471, 0.0, 5.223]], "lowest_form": ["Fe 0.00 0.00 0.00", "O -0.66 1.26 1.38", "O -1.16 -1.60 0.40", "O 1.69 -1.00 -0.66", "O -0.11 1.88 -1.28", "O -0.59 -0.62 -2.28", "O 1.22 -1.06 1.93", "Hf 1.20 0.50 -2.16", "Hf -2.35 0.08 1.05", "Hf 0.71 2.61 0.54", "Hf 0.65 -2.64 0.58", "O 2.38 1.58 -0.51", "Hf 2.81 0.08 0.97", "Hf -1.82 -2.12 -1.60", "O 1.78 1.60 2.21", "Hf 0.19 0.50 3.21", "O -2.95 1.54 -0.40", "O -1.55 -0.57 2.93", "O -0.09 -3.20 -1.33", "O -3.40 -0.99 -0.64", "O -1.04 3.73 0.26", "Hf -1.81 3.06 -1.59", "O 2.20 -1.07 -3.28", "O 0.35 1.16 -3.96", "O -2.45 1.58 -3.01", "Hf 3.31 -2.11 -1.62", "O 4.01 -1.46 0.28", "O 2.24 -3.69 -0.43", "O -3.38 1.60 2.22", "O -0.50 -4.14 1.27", "Hf -1.37 0.05 -4.20", "O 2.73 1.64 -3.11", "O -2.93 -1.07 -3.23"], "highest_saddle": ["Fe 0.00 0.00 0.00", "O 1.76 -0.44 0.08", "O -1.14 -0.58 -1.48", "O -1.55 0.47 1.22", "O -0.53 2.09 -0.44", "Hf 0.25 1.61 1.63", "Hf 0.74 -1.80 -1.33", "Hf -2.30 1.04 -0.76", "O 0.96 0.00 2.84", "O 1.80 -0.08 -2.46", "O 1.82 2.52 0.51", "O -0.87 -2.21 2.09", "Hf 2.97 0.98 -0.75", "O -0.45 -3.22 -0.53", "Hf 2.54 -1.22 1.87", "O 1.87 -2.81 0.47", "Hf -2.62 -1.17 1.85", "O -3.79 -0.14 0.22", "Hf 0.70 3.56 -1.17", "O -0.93 3.07 2.20", "O 3.71 0.37 1.21", "O -0.04 -2.29 -3.18", "O 2.28 2.45 -2.14", "Hf -1.78 -1.17 -3.38", "Hf 0.28 -3.78 1.42", "O -0.58 0.33 -4.07", "O -3.39 -0.04 -2.41", "O -3.30 2.58 0.45", "Hf 1.15 1.41 -3.80", "O -3.26 -2.64 0.43", "O -1.88 -0.53 3.76", "O -0.03 2.91 -3.07", "O 2.36 -2.79 -2.23", "O 1.42 2.54 3.15", "O 1.42 -2.71 3.06", "Hf -0.14 -1.59 4.02", "O -2.85 2.48 -2.18", "O 4.15 -0.49 -1.52"]}, "warnings_in_any_run_including_those_set_aside": {"cutoff_below_recommended": "The cutoff of 420 eV is below the recommended 500 eV.", "changed_orbitals": "An atom's p, d or f electrons moved to other orbitals or atoms between two SCF runs.", "changed_spin": "The magnetic moment of an atom or the cell changed by 0.6 Bohr magnetons between two SCF runs.", "neb_electronic_states": "The barrier may be based on energies from two different electronic states.", "neb_end_point": "The first end point is at least 2.328 eV higher than another geometry on the same side of the energy maximum, so the barrier from this end point is underestimated."}, "run_times": ["a first look at one charge, with several r²SCAN relaxations side by side, in our DFT code (97 atoms): 1,129 s on 16 vCPUs (AMD EPYC).", "a stretch of the search, which is many r²SCAN relaxations and elastic bands, in our DFT code, 11 runs (97 to 241 atoms): 1,501 to 9,827 s each on 16 vCPUs (AMD EPYC, Intel Xeon).", "r²SCAN single point, in our DFT code, 4 runs (97 atoms): 25 to 76 s each on 16 vCPUs (AMD EPYC, Intel Xeon).", "r²SCAN single point, at the higher cutoff and on the finer mesh, in our DFT code, 2 runs (241 atoms): 280 to 476 s each on 16 vCPUs (AMD EPYC).", "relaxations in r²SCAN and then in HSE06, in our DFT code (97 atoms): 484 s on 16 vCPUs (AMD EPYC).", "elastic bands in r²SCAN and then in HSE06, with their ends' relaxations, in our DFT code (97 atoms): 2,840 s on 16 vCPUs (AMD EPYC).", "elastic bands in r²SCAN and then in HSE06, with their ends' relaxations, in our DFT code (97 atoms): 2,810 s on 32 vCPUs (AMD EPYC).", "HSE06 single point, in our DFT code (97 atoms): 364 s on 16 vCPUs (AMD EPYC)."]}